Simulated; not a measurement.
{"reaction": "Co(C2H4)(CO)2(NO) → Co(C2H4)(CO)(NO) + CO", "what": "Loss of CO from dicarbonyl(ethylene)(nitrosyl)cobalt as a neutral molecule, in the gas", "ligands": {"C2H4": "ethylene", "CO": "carbonyl", "NO": "nitrosyl"}, "about": "Each species is calculated as one uncharged molecule in vacuum, in its lowest form found, whatever its form in a real solid, liquid or vapour. Molecules are chosen to fill series, and some have never been made.", "series": ["Loss of CO from Co(CO)2(NO)Z (Z neutral) as a neutral molecule, in the gas"], "method": {"program": "The DFT code, in Gaussian basis sets, with all electrons and scalar relativity (X2C).", "structures": "Shapes, conformers and spins were searched with the learned potential OrbMol-v2. The lowest few of each spin were then relaxed in PBE0-D3(BJ), which also gave the harmonic vibrations. That used x2c-TZVPPall on C and H, and the energies' basis on other atoms.", "energies": "Single points on those structures, each with a search for lower electronic states, in x2c-TZVPPall (quadruple zeta from K on) with added diffuse functions, and with no counterpoise correction. Open shells are unrestricted, and so is a singlet where that lowers it. Each species has the spin that is lowest in ωB97M-V, which is the main method. ωB97M(2) is a double hybrid. Its second-order term can fail badly for a partly filled d shell, above all in the first row.", "thermal_terms": "An ideal gas at 1 bar, of rigid rotors with PBE0-D3(BJ)'s unscaled harmonic vibrations. The entropy of modes under about 100 cm⁻¹ is damped by Grimme's formula. Only one conformer counts, so entropies and free energies of floppy molecules are rough. All the methods share these terms, and the spin–orbit shift.", "charges_and_bond_orders": "Intrinsic charges and spin populations come from the DFT code's own form of intrinsic atomic orbitals, and bond orders are Wiberg–Mayer indices in similar orbitals.", "spin_orbit_coupling": "Only degenerate radicals' first-order lowering is counted, from their PBE0 orbitals, or for a free atom from the DFT code's built-in PBE atom."}, "check_against_measurements": "On 25 measured binding enthalpies of neutral ligands (mostly CO on transition metals, and amines and ethers on group 13), ωB97M-V is off by a mean of 13 kJ/mol (12%), and misses the marks that were set beforehand. Its changes between like molecules are 52% off, and 23 of the 27 clear ones have the right sign. The other methods' mean errors are PBE0-D3(BJ) 14% (a miss), r²SCAN-D4 17% (a miss), ωB97M(2) 27% (a miss), CCSD(T) 9.9% on 18. CCSD(T)'s leaves out 2 cases with a free Cu atom or opposed spins, withheld by a rule made after this check showed that such values can be far off.", "check_of_the_search": "Of 139 random reactions that were searched again, with 2.5 times the effort and other random starts, 0 of 263 species and 2 of 32 saddles came out over 4 kJ/mol lower. The largest fall in a barrier was 41 kJ/mol (13%). The reaction enthalpies moved by a mean of 0.1 kJ/mol (0.04%). That leaves out 1 whose repeat hadn't ended.", "doubts": ["Some of these results are doubtful; see the notes after them."], "products_less_reactants": {"enthalpy_at_298_K_kJ_per_mol": {"ωB97M-V": 76.9, "PBE0-D3(BJ)": 101.1, "r²SCAN-D4": 145.4, "ωB97M(2)": 185.5}, "agreement": "The 4 values agree on its sign. They span 109 kJ/mol, or 141% of ωB97M-V's.", "no_value": {"CCSD(T)": "A species has opposed spins, which this run wasn't set up to hold."}, "its_parts_kJ_per_mol": {"ωB97M-V electronic energy": 85.0, "spin–orbit shift": 0.0, "PBE0-D3(BJ) zero-point energy": -10.5, "heating to 298 K": 2.5}, "PBE0-D3(BJ)_entropy_at_298_K_J_per_mol_K": 151, "ωB97M-V_Gibbs_energy_at_1_bar_kJ_per_mol": {"298 K": 32, "500 K": 0, "700 K": -32}, "D3(BJ)_dispersion's_part_of_PBE0's_value_kJ_per_mol": 8.9}, "the_broken_bond_in_PBE0-D3(BJ)": {"ligand": "CO", "distances_Å": {"Co–C": 1.785}, "bond_order": 0.71, "relaxed_force_constant_N_per_m": 245, "ligand's_intrinsic_charge_e": -0.17, "ligand's_Bader_charge_e": -0.16, "electronic_energy_to_part_the_unrelaxed_fragments_kJ_per_mol": 174, "their_relaxation_afterwards_kJ_per_mol": {"the rest": -64, "the ligand": -1}}, "ceilings_on_the_rate": {"method": "A rough ceiling, as no path was searched: the equilibrium constant, times the rate at which the two products would rejoin if every collision of hard spheres 5 Å across did so, and at most kT/h. A barrier to rejoining, a change of spin or the need to line up makes the real rate lower, perhaps by powers of ten. It's the forward rate alone, in the high-pressure limit, so a small molecule at a reactor's pressure can be far slower, and a surface far faster. The rates aren't checked against measurements, and an error of 10 kJ/mol changes one 8-fold at 300 °C. The methods share their entropies, whose error can be tenfold too, and isn't in the spread.", "200 °C": {"log10_of_the_rate_per_s": {"ωB97M-V": 9.4, "PBE0-D3(BJ)": 6.8, "r²SCAN-D4": 1.9, "ωB97M(2)": -2.5}, "spread_across_methods_in_powers_of_ten": 12.0, "in_ωB97M-V": {"set_by": "the products' parting", "ΔH_kJ_per_mol": 76, "log10_of_the_prefactor_of_exp(−ΔH/RT)_per_s": 17.8}}, "300 °C": {"log10_of_the_rate_per_s": {"ωB97M-V": 10.9, "PBE0-D3(BJ)": 8.7, "r²SCAN-D4": 4.7, "ωB97M(2)": 1.0}, "spread_across_methods_in_powers_of_ten": 9.9, "in_ωB97M-V": {"set_by": "the products' parting", "ΔH_kJ_per_mol": 75, "log10_of_the_prefactor_of_exp(−ΔH/RT)_per_s": 17.8}}, "400 °C": {"log10_of_the_rate_per_s": {"ωB97M-V": 12.0, "PBE0-D3(BJ)": 10.1, "r²SCAN-D4": 6.6, "ωB97M(2)": 3.5}, "spread_across_methods_in_powers_of_ten": 8.4, "in_ωB97M-V": {"set_by": "the products' parting", "ΔH_kJ_per_mol": 74, "log10_of_the_prefactor_of_exp(−ΔH/RT)_per_s": 17.7}}}, "species": [{"species": "Co(C2H4)(CO)2(NO)", "name": "dicarbonyl(ethylene)(nitrosyl)cobalt", "formula": "C4H4CoNO3", "spin": "singlet", "⟨S²⟩_in_ωB97M-V": 0.678, "starts_relaxed": {"by the learned potential": 24, "by DFT, until clearly higher": 1}, "in_PBE0-D3(BJ)": {"bonds_to_the_centre": [{"ligand": "C2H4", "count": 1, "binds": "by 2 of its 2 possible donor atoms", "distances_Å": {"Co–C": [2.135, 2.136]}, "sum_of_those_bonds'_orders": 0.57, "ligand's_intrinsic_charge_e": -0.13}, {"ligand": "CO", "count": 2, "distances_Å": {"Co–C": 1.785}, "bond_order": 0.71, "relaxed_force_constant_N_per_m": 245, "ligand's_intrinsic_charge_e": -0.17}, {"ligand": "NO", "count": 1, "distances_Å": {"Co–N": 1.669}, "bond_order": 0.99, "relaxed_force_constant_N_per_m": 291, "ligand's_intrinsic_charge_e": -0.29}], "angles_degrees": {"C–Co–C": [102], "C–Co–C2H4": [105], "C–Co–N": [115], "C2H4–Co–N": [115]}, "centre's_charge_e": {"intrinsic": 0.75, "Bader": 0.71}, "centre's_intrinsic_spin_population": 0.99, "dipole_moment_D": 2.11, "highest_filled_level_eV": -6.64, "orbital_gap_eV": 4.92, "zero_point_energy_kJ_per_mol": 205.7, "entropy_at_298_K_J_per_mol_K": 425, "strongest_harmonic_infrared_bands_[cm⁻¹,km/mol]": [[416, 37], [569, 59], [1895, 1188], [2113, 971], [2152, 589]], "atoms_Å": "Co 0.000 0.000 0.000; C 1.258 -1.526 -0.806; C 1.586 -0.329 -1.392; H 0.677 -2.263 -1.344; H 1.795 -1.886 0.062; H 2.389 0.281 -0.999; H 1.269 -0.103 -2.401; C -1.342 -1.172 0.091; O -2.212 -1.901 0.174; C -0.680 1.239 -1.090; O -1.128 2.043 -1.757; N 0.521 0.578 1.476; O 0.699 1.039 2.522"}}, {"species": "Co(C2H4)(CO)(NO)", "name": "carbonyl(ethylene)(nitrosyl)cobalt", "formula": "C3H4CoNO2", "spin": "singlet", "⟨S²⟩_in_ωB97M-V": 0.92, "starts_relaxed": {"by the learned potential": 24, "by DFT, until clearly higher": 2}, "in_PBE0-D3(BJ)": {"bonds_to_the_centre": [{"ligand": "C2H4", "count": 1, "binds": "by 2 of its 2 possible donor atoms", "distances_Å": {"Co–C": [2.019, 2.054]}, "sum_of_those_bonds'_orders": 0.75, "ligand's_intrinsic_charge_e": -0.27}, {"ligand": "CO", "count": 1, "distances_Å": {"Co–C": 1.783}, "bond_order": 0.77, "relaxed_force_constant_N_per_m": 258, "ligand's_intrinsic_charge_e": -0.14}, {"ligand": "NO", "count": 1, "distances_Å": {"Co–N": 1.663}, "bond_order": 1.0, "relaxed_force_constant_N_per_m": 334, "ligand's_intrinsic_charge_e": -0.29}], "angles_degrees": {"C–Co–C2H4": [114], "C–Co–N": [115], "C2H4–Co–N": [131]}, "centre's_charge_e": {"intrinsic": 0.7, "Bader": 0.72}, "centre's_intrinsic_spin_population": 1.25, "dipole_moment_D": 2.06, "highest_filled_level_eV": -6.55, "orbital_gap_eV": 4.46, "zero_point_energy_kJ_per_mol": 181.8, "entropy_at_298_K_J_per_mol_K": 379, "strongest_harmonic_infrared_bands_[cm⁻¹,km/mol]": [[351, 58], [484, 44], [1274, 43], [1892, 942], [2134, 851]], "atoms_Å": "Co 0.000 0.000 0.000; C 0.656 -1.428 -1.268; C 1.366 -0.263 -1.512; H -0.178 -1.714 -1.900; H 1.085 -2.225 -0.670; H 1.104 0.387 -2.339; H 2.364 -0.123 -1.113; C 0.430 1.709 0.270; O 0.677 2.801 0.471; N -1.200 -0.595 0.985; O -2.041 -0.949 1.703"}}, {"species": "CO", "name": "carbon monoxide", "formula": "CO", "smiles": "[C-]#[O+]", "spin": "singlet"}], "notes_on_the_results": {"doubts": ["Without the double hybrid the functionals' values of the reaction energy still span 68 kJ/mol, and no CCSD(T) decides between them.", "The reaction energy by ωB97M(2) lies 40 kJ/mol outside the range of ωB97M-V, PBE0-D3(BJ) and r²SCAN-D4. Either side may be wrong, as where one determinant describes a species badly.", "In ωB97M-V, Co(C2H4)(CO)2(NO) is a mixture of spins (⟨S²⟩ is 0.68, against 0.00 for a pure singlet), and its energy isn't corrected for that.", "The DFT code warned of Co(C2H4)(CO)2(NO) in r²SCAN-D4 (changed spin), so that method's value is less sure.", "In ωB97M-V, Co(C2H4)(CO)(NO) is a mixture of spins (⟨S²⟩ is 0.92, against 0.00 for a pure singlet), and its energy isn't corrected for that.", "The DFT code warned of Co(C2H4)(CO)(NO) in r²SCAN-D4 (changed spin), so that method's value is less sure."]}, "run_times": ["search over shapes, conformers and spins, with the learned potential OrbMol-v2, 3 runs (2 to 13 atoms): 11 to 74 s each on 4 vCPUs (AMD EPYC, Intel Xeon).", "PBE0-D3(BJ) relaxations and vibrations, in the DFT code (13 atoms): 478 s on 8 vCPUs (AMD EPYC).", "single points in four functionals, with PBE0's charges and bond orders, in the DFT code (13 atoms): 400 s on 8 vCPUs (AMD EPYC).", "PBE0-D3(BJ) relaxations and vibrations, in the DFT code, 2 runs (2 to 11 atoms): 6 to 875 s each on 4 vCPUs (AMD EPYC).", "single points in four functionals, with PBE0's charges and bond orders, in the DFT code, 2 runs (2 to 11 atoms): 9 to 517 s each on 4 vCPUs (AMD EPYC).", "CCSD(T) in a triple-zeta basis, and MP2 in a quadruple-zeta one, in the DFT code, 4 runs (11 to 13 atoms): 499 to 1,431 s each on 16 vCPUs (AMD EPYC, Intel Xeon).", "CCSD(T) in a triple-zeta basis, and MP2 in a quadruple-zeta one, in the DFT code (2 atoms): 3 s on 4 vCPUs (AMD EPYC).", "PBE0-D3(BJ) single points of the two unrelaxed fragments, in the DFT code (11 atoms): 75 s on 4 vCPUs (AMD EPYC)."]}